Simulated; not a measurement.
{"formula": "Y3RhGa3Si2", "space_group": "P-62m", "property": "plasma frequency and Fermi velocity", "method": {"name": "r²SCAN", "program": "The DFT code and BoltzTraP2 26.3.1", "known_error": "In our tests on 28 metals, its plasma frequencies missed the measured ones by 13% in the median and were mostly too high, most of all in the magnets Fe and FeSn, at 1.7 and 2.6 times the measured."}, "notes": ["BoltzTraP2 interpolated the bands from 126 irreducible k-points. The sums over the Fermi surface are at 300 K, without spin–orbit coupling. The plasma frequency is Drude's, unscreened. All electrons are taken to have one mean free path λ, which isn't calculated. Correlations that make electrons heavier are left out."], "structure": {"cell": {"a": 6.867, "c": 4.202}, "sites": [["Y", "3f", 0.4132, 0, 0], ["Rh", "1a", 0, 0, 0], ["Ga", "3g", 0.7633, 0, 0.5], ["Si", "2d", "1/3", "2/3", 0.5]], "relaxed_in": "r²SCAN", "starting_structure": "a calculated one from the Alexandria database"}, "values": {"plasma_frequency_eV": 2.88, "rms_fermi_velocity_1e5_m_per_s": 5.24, "resistivity_times_mean_free_path_1e-16_ohm_m2": 32.1, "lowest_plasma_frequency_eV": 2.72, "highest_plasma_frequency_eV": 3.18, "resistivity_times_mean_free_path_along_best_axis_1e-16_ohm_m2": 23.4, "resistivity_times_mean_free_path_along_worst_axis_1e-16_ohm_m2": 39.4}, "ground_state": {"method": "r²SCAN", "program": "dft", "energy_above_hull_meV_per_atom": 66, "magnetic_order": "none"}, "notes_on_the_results": {"notes": ["The plasma frequency is 2.72 eV in the ab plane and 3.18 along c, with a root mean square of 2.88. On their own k-mesh, these sums have 0.22 states per eV and atom at the Fermi level.", "The resistivity times λ is 39.4 × 10⁻¹⁶ Ω m² in the ab plane and 23.4 along c, with a harmonic mean of 32.1."]}, "run_times": {"this_property": ["r²SCAN single point with band energies (9 atoms, 360 k-points, bands at 48 k-points): 17 s on 4 vCPUs (AMD EPYC).", "r²SCAN single point with band energies, 2 runs (9 atoms, 360 k-points): 10 s (bands at 126 k-points) and 14 s (bands at 320 k-points) on 16 vCPUs (AMD EPYC).", "BoltzTraP2, band interpolation and Boltzmann transport, 2 runs (9 atoms, 6 bands): 5 s (48 irreducible k-points) and 6 s (126 irreducible k-points) on 4 vCPUs (AMD EPYC).", "Together these used 8.3 vCPU-minutes."]}}